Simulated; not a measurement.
{"property": "local vibrational modes of a defect", "host": "bulk 2H-WSe₂", "formula": "WSe2", "defect": "Nb on a site of W paired with an interstitial H", "symbol": "Nb_W–H_i", "charge": "0", "space_group_of_the_host": "P6_3/mmc", "series": ["Local modes of an interstitial H paired with another defect, in bulk 2H-WSe₂", "Local modes of Nb_W–H_i in bulk 2H-WSe₂, by charge", "Local modes of Nb_W–H_i(0) across hosts"], "method": "Every value is calculated by DFT, and not measured, in the plane-wave PAW program VASP 6.6.1, and is in the meta-GGA r²SCAN unless it's under another method's name. The cell has 72 sites, on the measured lattice (Schutte et al., Journal of Solid State Chemistry, 1987, doi:10.1016/0022-4596(87)90057-0), with one mean-value k-point, a cutoff of 500 eV and the PAW files H_GW, Nb_sv_GW, Se_GW and W_sv_GW. Each run began with a rough one in PBEsol. The form and spin that it starts from were the lowest at this charge in HSE06, in a search of many sites, shapes and spins in our DFT code, on an earlier build, in which this charge is stable for some Fermi levels. That leaves out states whose carrier spreads into the host's bands. Such a search misses a lower form in about 4% of cases. r²SCAN relaxed that start, and moved the light atom (H#1) by ±0.02 Å along three axes. The other force constants began as the perfect supercell's in r²SCAN, with guessed springs for new bonds. Those that a local mode needs were then calculated, by further moves along it, until at least 95% of it lay along calculated moves. That analysis is by our own code. To compare methods, the screened hybrid HSE06 and the GGAs PBEsol and RPBE were each set to relax the defect in that cell, and to move it there along the highest of those modes, up to three (only the highest of a degenerate set), allowing for a small change in their shape. All keep that one lattice. Each method's own would change its values. There is no dispersion term, spin–orbit coupling, temperature or zero-point expansion of the lattice.", "lab_check": "For modes of H, r²SCAN passed a check against 43 measured lines, mostly stretches, in Si, Ge, III–V and II–VI compounds and oxides. Taking the anharmonic fundamental where one is given, it was 3.3% off on average and 12% at worst, and its changes between defects in one host were 15% off, with the right sign in all 61 that were over 3%. Ten of those stretches have only a harmonic value, which was 5% too high on average. With the same anharmonic shifts, HSE06 was about 4% off (mostly too high), PBEsol 6% (mostly too low) and RPBE 3%. Over both H and heavier atoms, 45 isotope shifts were 4.6% off. Most of the measured lines were read in abstracts, reviews and tables, and no mode in a gap of the host's bands was among them.", "known_error": "In 95 defects in oxides, nitrides and other crystals with wide gaps, a cell of about twice this size changed local modes by 0.5% on average and 2.6% at most, but for one that relaxed otherwise. A 2×2×2 k-mesh changed those of about 120 defects by 0.2% on average and 3% at most. Harder PAW files at 950 eV changed 115 defects' modes by 0.5% on average and 7% at most. Moving every atom changed three defects' by at most 0.2%. A mode near a band's edge can count as local in one cell and not in another, and one can be missed if it's weakly localised, above all in a gap, or if it lies mostly on a displaced neighbour. Under 1,000 cm⁻¹ HSE06's values, which come from its forces, are now and then rough. ", "definitions": "A local mode here lies outside the perfect crystal's phonon bands (over 1% above their top, or in a gap and 2.5% clear of them), and has at least 30% of its kinetic energy on the light atoms and their neighbours. The defect's other atoms may have modes of their own, which are given apart, and only where they were calculated and lie over 2% above the bands. The point group is that of the atoms within about 3 Å of the defect, to 0.05 Å. Modes that it makes degenerate are given as one, at their mean, since the cell's shape and its k-points can split them, and can lower the point group too. Wavenumbers are harmonic unless they're called anharmonic, and are for each element's commonest isotope. Whether a mode shows in infrared absorption or Raman scattering isn't calculated. A light atom's force constants and own wavenumbers are with every other atom held, along its three principal axes, and aren't lines of a spectrum. Its quartiles are those of the wavenumbers among which its kinetic energy along that axis is shared once all atoms move. Inside the host's bands these are rough, since they rest mostly on the perfect crystal's force constants, and are no sharp lines. A small v is a vacancy.", "structure_in_r²SCAN": {"shape": "One Nb lies on a 6-fold site of W, with 1 H at 1.97 Å, 6 Se at 2.55 to 2.59 Å and 2 W at 3.26 to 3.27 Å. One H lies between the sites, with 2 W at 1.89 Å and 1 Nb at 1.97 Å. Those two atoms are 1.97 Å apart.", "point_group": "C2v", "atoms_Å": {"H#1": "0.000 0.000 0.000", "W#2": "0.042 -1.888 -0.001", "W#3": "-1.615 0.985 -0.001", "Nb#4": "1.706 0.988 -0.001", "Se#5": "3.356 1.942 -1.698", "Se#6": "3.357 1.942 1.695"}, "largest_force_left_eV/Å": 0.006}, "electrons_in_r²SCAN": {"net_spin_μB": 0, "least_gap_within_one_spin_at_the_k_point_eV": 1.68, "energies_of_other_net_spins_above_it_unrelaxed_eV": {"2 μB": 1.64}}, "top_of_the_host's_phonon_bands_in_r²SCAN": "313 cm⁻¹, from the force constants of a perfect cell of 120 sites. Those lack the long-range field of the longest longitudinal optical waves, which may lie higher, or in a gap. Without that field a gap among the optical bands can also close, and a mode in it then isn't listed.", "local_modes": [{"r²SCAN_wavenumber_cm⁻¹": 1401, "degeneracy": 1, "lies": "348% above the host's phonon bands", "shares_of_its_kinetic_energy": {"H#1": 1.0}, "moves_for_a_longest_of_1": {"H#1": "-0.87 -0.50 0.00"}, "changes_of_bonds_with_those_moves": {"H#1–W#2": -0.48, "H#1–W#3": -0.48, "H#1–Nb#4": 1.0}, "direction_of_H#1's_move": "90° from the c axis", "isotopes_in_r²SCAN": [{"change": "D in place of H at H#1", "wavenumber_cm⁻¹": 993, "shift_cm⁻¹": -408.3, "ratio_of_H's_to_D's": 1.411}], "by_method_cm⁻¹": {"r²SCAN": 1401, "HSE06": 1412, "PBEsol": 1399, "RPBE": 1392}, "methods'_range_as_%_of_their_mean": 1.4}, {"r²SCAN_wavenumber_cm⁻¹": 1358, "degeneracy": 1, "lies": "334% above the host's phonon bands", "shares_of_its_kinetic_energy": {"H#1": 1.0}, "moves_for_a_longest_of_1": {"H#1": "-0.50 0.87 0.00"}, "changes_of_bonds_with_those_moves": {"H#1–W#2": 0.88, "H#1–W#3": -0.88}, "direction_of_H#1's_move": "90° from the c axis", "isotopes_in_r²SCAN": [{"change": "D in place of H at H#1", "wavenumber_cm⁻¹": 962, "shift_cm⁻¹": -396.1, "ratio_of_H's_to_D's": 1.412}], "by_method_cm⁻¹": {"r²SCAN": 1358, "HSE06": 1369, "PBEsol": 1359, "RPBE": 1354}, "methods'_range_as_%_of_their_mean": 1.1}, {"r²SCAN_wavenumber_cm⁻¹": 802, "degeneracy": 1, "lies": "156% above the host's phonon bands", "shares_of_its_kinetic_energy": {"H#1": 0.99}, "moves_for_a_longest_of_1": {"H#1": "0.00 0.00 1.00"}, "direction_of_H#1's_move": "0° from the c axis", "isotopes_in_r²SCAN": [{"change": "D in place of H at H#1", "wavenumber_cm⁻¹": 570, "shift_cm⁻¹": -232.6, "ratio_of_H's_to_D's": 1.408}], "by_method_cm⁻¹": {"r²SCAN": 802, "HSE06": 781, "PBEsol": 708, "RPBE": 737}, "methods'_range_as_%_of_their_mean": 12.4}, {"r²SCAN_wavenumber_cm⁻¹": 325, "degeneracy": 1, "lies": "4% above the host's phonon bands, but so near them that the longest longitudinal optical waves, which the cell lacks, may reach it", "motion": "It's mostly a motion of other atoms, with under a tenth of its kinetic energy on H#1.", "shares_of_its_kinetic_energy": {"Nb#4": 0.45, "Se#5": 0.07, "Se#6": 0.06}, "moves_for_a_longest_of_1": {"H#1": "0.01 0.00 0.33", "W#2": "0.00 0.00 -0.12", "W#3": "0.00 0.00 -0.12", "Nb#4": "0.01 0.04 -1.00", "Se#5": "-0.16 -0.08 0.37", "Se#6": "0.14 0.07 0.36"}}], "light_atoms_in_r²SCAN": [{"atom": "H#1", "neighbours_Å": {"W#2": 1.888, "W#3": 1.892, "Nb#4": 1.971}, "principal_axes": [{"axis": "-0.87 -0.50 0.00", "force_constant_eV/Å²": 7.25, "own_wavenumber_cm⁻¹": 1399, "quartiles_cm⁻¹": [1400, 1400, 1400]}, {"axis": "-0.50 0.87 0.00", "force_constant_eV/Å²": 6.82, "own_wavenumber_cm⁻¹": 1356, "quartiles_cm⁻¹": [1360, 1360, 1360]}, {"axis": "0.00 0.00 1.00", "force_constant_eV/Å²": 2.37, "own_wavenumber_cm⁻¹": 800, "quartiles_cm⁻¹": [800, 800, 800]}], "harmonic_zero_point_energy_saved_by_D_meV": 64}], "bonds_by_method_Å": {"mean from H#1 to W#2 and W#3": {"r²SCAN": 1.89, "HSE06": 1.892, "PBEsol": 1.896, "RPBE": 1.897}}, "host_crystal": {"primitive_cell_Å": ["3.2820 0.0000 0.0000", "-1.6410 2.8423 0.0000", "0.0000 0.0000 12.9600"], "supercell_matrices": {"72 sites": [[-2, 2, 0], [-4, -2, 0], [1, 0, 1]]}}, "run_times": ["r²SCAN relaxation, force constants and local modes, in VASP, in the small cell (73 atoms): 3,525 s on 16 vCPUs (AMD EPYC).", "HSE06 relaxation and displacements, in VASP, in the small cell (73 atoms): 3,611 s on 32 vCPUs (Intel Xeon).", "PBEsol relaxation and displacements, in VASP, in the small cell (73 atoms): 579 s on 16 vCPUs (Intel Xeon).", "RPBE relaxation and displacements, in VASP, in the small cell (73 atoms): 614 s on 16 vCPUs (Intel Xeon).", "r²SCAN single point at another spin, in VASP, in the small cell (73 atoms): 194 s on 32 vCPUs (Intel Xeon)."]}